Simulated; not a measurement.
{"formula": "BaNiRhP2", "space_group": "I-4m2", "property": "plasma frequency and Fermi velocity", "method": {"name": "r²SCAN", "program": "The DFT code and BoltzTraP2 26.3.1", "known_error": "In our tests on 28 metals, its plasma frequencies missed the measured ones by 13% in the median and were mostly too high, most of all in the magnets Fe and FeSn, at 1.7 and 2.6 times the measured."}, "notes": ["BoltzTraP2 interpolated the bands from 210 irreducible k-points. The sums over the Fermi surface are at 300 K, without spin–orbit coupling. The plasma frequency is Drude's, unscreened. All electrons are taken to have one mean free path λ, which isn't calculated. Correlations that make electrons heavier are left out."], "structure": {"cell": {"a": 3.95, "c": 12.366}, "sites": [["Ba", "2a", 0, 0, 0], ["Ni", "2c", 0, 0.5, 0.25], ["Rh", "2d", 0, 0.5, 0.75], ["P", "4e", 0, 0, 0.3445]], "relaxed_in": "r²SCAN", "starting_structure": "a calculated one from the Open Quantum Materials Database"}, "values": {"plasma_frequency_eV": 4.52, "rms_fermi_velocity_1e5_m_per_s": 4.46, "resistivity_times_mean_free_path_1e-16_ohm_m2": 11.8, "lowest_plasma_frequency_eV": 3.07, "highest_plasma_frequency_eV": 5.09, "resistivity_times_mean_free_path_along_best_axis_1e-16_ohm_m2": 9.11, "resistivity_times_mean_free_path_along_worst_axis_1e-16_ohm_m2": 28.1}, "ground_state": {"method": "r²SCAN", "program": "dft", "energy_above_hull_meV_per_atom": 40, "magnetic_order": "none"}, "notes_on_the_results": {"notes": ["The plasma frequency is 5.09 eV in the ab plane and 3.07 along c, with a root mean square of 4.52. On their own k-mesh, these sums have 0.76 states per eV and atom at the Fermi level.", "The resistivity times λ is 9.11 × 10⁻¹⁶ Ω m² in the ab plane and 28.1 along c, with a harmonic mean of 11.8."]}, "run_times": {"this_property": ["r²SCAN single point with band energies, 3 runs (5 atoms, 512 k-points): from 16 s (bands at 87 k-points) to 27 s (bands at 320 k-points) on 4 vCPUs (AMD EPYC), summing to 70 s.", "BoltzTraP2, band interpolation and Boltzmann transport, 2 runs (5 atoms, 4 bands): 7 s (87 irreducible k-points) and 7 s (210 irreducible k-points) on 4 vCPUs (AMD EPYC).", "Together these used 5.6 vCPU-minutes."]}}